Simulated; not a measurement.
{"material": "I4/m Nb₅Te₄(110) on P-62m Pd₂Si(11-21)", "family": "joints between two conductors", "design": {"substrate": "Pd2Si", "film": "Nb5Te4", "fit": 1}, "method": "One abrupt interface between two stoichiometric slabs in vacuum, at 0 K, with the film strained to the substrate. Indices are on the axes of each space group's standard setting. Each crystal was relaxed beforehand in r²SCAN+rVV10 in VASP. The learned potential PET-MAD ranked its faces and endings, and with D3 chose the arrangement, and but for magnetic metals and some other magnets set the film's thinning and inner displacements and each slab's far face, which DFT holds as they are. r²SCAN+rVV10 in our DFT code (PAW, 480 eV, dipole correction) relaxed up to 6 Å on each side of the interface, and the same atoms of each slab alone, for up to three pairs of endings. The values are those of the pair with the highest work of separation less the cost of its two cuts, which is the potential's less what the bare slabs gain in DFT.", "check_against_measurements": {"summary": "The works were compared with published values for 30 pairs. The 6 pairs of solid elements, whose values rest on estimated surface energies, were 0.27 J/m² off (root mean square), but the 24 of a metal on a carbide, nitride or boride, mostly measured as liquid drops and then raised by 28% (the median by which the solid metals' calculated surface energies exceed their liquids' measured surface tensions), were 1.3 J/m² too high on average, and their differences hardly beat predicting none (1.15 against 1.26 J/m²). The work functions of 41 faces, nearly all of elements, were 0.31 eV off, and 0.11 eV too low on average. Works between other compounds, and the distance, are unchecked. About a fifth of the library was added after this comparison: most of its magnets, ordered alloys and semimetals, every crystal of over 24 atoms, and those with Pr, Nd or a noble gas.", "properties": {"work of separation": {"bar": "missed, with an error in a change of 1.18 J/m², against a bar of 0.45 and 1.44 for predicting no change", "least_change_taken_as_resolved": "1.45 J/m²"}, "contact potential": {"bar": "missed, with an error in a change of 0.41 eV, against a bar of 0.30 and 0.82 for predicting no change", "least_change_taken_as_resolved": "0.45 eV"}}}, "warnings": ["Nothing tests how far the two crystals would react in time, or whether this interface could be grown. Other faces, endings or oxygen contents can give very different values."], "substrate": {"formula": "Pd2Si", "space_group": "P-62m", "lattice_lengths_A": [6.466, 6.466, 3.492], "face": "(11-21)", "cells_in_the_ending": 1, "outer_planes_before_relaxing": "Pd₂Si₂, Pd₃ at 0.6 Å, PdSi at 1.2 Å, Pd₂Si₂ at 2.5 Å", "on_the_relaxed_bare_face": "each element's outermost atom lies at a depth of 0.0 Å for Si and 0.0 Å for Pd", "bare_work_function_eV": 5.08}, "film": {"formula": "Nb5Te4", "space_group": "I4/m", "lattice_lengths_A": [10.336, 10.336, 3.685], "face": "(110)", "cells_in_the_ending": 1, "outer_planes_before_relaxing": "NbTe, Te at 0.9 Å, Nb at 2.0 Å, Nb at 2.5 Å", "on_the_relaxed_bare_face": "each element's outermost atom lies at a depth of 0.0 Å for Te and 1.1 Å for Nb", "note": "The lattice lengths are the unstrained crystal's, and the bare levels the strained film's.", "bare_work_function_eV": 4.1}, "fit": "2 cells of Nb₅Te₄(110) on 1 of Pd₂Si(11-21), with [1-1-1] along [1-213], in 53.3 Å² and 81 atoms; the film is strained by +4.0% and −4.9% in the plane and +0.9% along its normal", "values": {"work_of_separation_J_per_m2": 1.37, "shortest_distance_across_A": 2.64, "contact_potential_eV": -0.98}, "standard_errors": {}, "definitions": {"work_of_separation_J_per_m2": "The energy to part the interface into two relaxed slabs, with the film still strained.", "shortest_distance_across_A": "The shortest distance between an atom of the substrate and one of the film.", "contact_potential_eV": "The film's work function less the substrate's, on the bare faces that join."}, "search": ["the learned potential PET-MAD, with D3's dispersion, relaxed 32 placings, and has a work of separation of 1.74 J/m² for this one", "Pd₂Si ends, before relaxing and in one cell of its face, in Pd₂Si₂, Pd₃ at 0.6 Å, PdSi at 1.2 Å, Pd₂Si₂ at 2.5 Å", "Nb₅Te₄ ends, before relaxing and in one cell of its face, in NbTe, Te at 0.9 Å, Nb at 2.0 Å, Nb at 2.5 Å"], "other_endings": [], "bonding": "shortest distance across 2.64 Å (Te–Pd, the film's atom first); contacts within 1.17 times their covalent radii and 0.7 Å of both atoms' shortest: Te–Pd 7.5 per nm² at 2.64–3.02 Å, Nb–Si 3.8 per nm² at 2.75–2.79 Å, Nb–Pd 5.6 per nm² at 2.96–3.08 Å", "structure": {"cell_A": [[7.348, 0.0, 0.0], [1.185, 7.252, 0.0], [0.0, 0.0, 38.4]], "symbols": "Si Pd Pd Pd Pd Pd Pd Si Si Si Pd Pd Pd Pd Pd Pd Si Si Si Pd Pd Pd Pd Pd Pd Si Si Si Pd Pd Pd Pd Pd Pd Si Si Si Pd Pd Pd Pd Pd Pd Si Si Te Nb Te Nb Nb Nb Te Nb Te Te Nb Te Nb Nb Nb Te Nb Te Te Nb Te Nb Nb Nb Te Nb Te Te Nb Te Nb Nb Nb Te Nb Te", "substrate_atoms": 45, "positions_from_the_learned_potential_A": [[1.78, 6.55, 6.76], [3.29, 4.77, 6.74], [5.07, 2.7, 7.24], [0.49, 1.67, 7.18], [6.81, 7.05, 7.18], [8.03, 4.5, 7.74], [2.8, 0.05, 7.74], [5.47, 5.14, 7.68], [2.59, 2.69, 7.67], [6.16, 1.41, 8.93], [1.56, 6.81, 9.16], [3.36, 4.68, 9.52], [6.07, 3.8, 9.6], [3.81, 1.87, 9.6], [6.18, 6.57, 9.92], [1.06, 2.21, 9.92], [3.67, 7.22, 10.22], [0.82, 4.8, 10.22], [4.5, 3.35, 11.38], [6.1, 1.47, 11.41], [1.73, 6.62, 11.88], [4.43, 5.73, 11.93], [2.17, 3.81, 11.93], [3.4, 1.26, 12.33], [6.73, 4.07, 12.35], [0.85, 1.87, 12.47], [6.53, 6.72, 12.48], [2.83, 5.33, 13.77], [4.37, 3.46, 13.86], [6.17, 1.35, 14.25], [1.52, 0.45, 14.28], [7.84, 5.82, 14.24], [1.63, 3.25, 14.58], [5.04, 6.12, 14.71], [6.53, 3.83, 14.87], [3.66, 1.42, 14.87], [7.27, 0.05, 16.16], [2.63, 5.37, 16.27], [4.7, 3.56, 16.69], [7.35, 2.41, 16.68], [4.98, 0.67, 16.73], [7.14, 5.27, 16.78], [2.22, 0.75, 16.94], [4.77, 5.97, 17.29], [2.31, 3.11, 16.95], [3.23, 4.42, 31.66], [5.5, 5.86, 30.91], [6.68, 0.01, 30.79], [2.89, 6.39, 29.51], [4.78, 4.13, 28.95], [7.3, 5.49, 28.58], [2.35, 4.61, 27.36], [4.66, 6.03, 26.78], [5.87, 0.15, 26.49], [3.48, 6.23, 24.28], [4.7, 0.36, 23.98], [7.56, 5.4, 23.26], [2.67, 4.45, 22.21], [4.5, 2.31, 21.74], [6.34, 0.24, 21.26], [2.58, 6.45, 20.14], [4.37, 4.39, 19.47], [6.94, 5.46, 19.4], [2.63, 0.8, 31.66], [4.91, 2.23, 30.91], [7.27, 3.63, 30.79], [2.3, 2.76, 29.51], [4.19, 0.5, 28.95], [6.71, 1.86, 28.58], [1.75, 0.98, 27.36], [4.06, 2.4, 26.78], [6.46, 3.77, 26.49], [2.89, 2.6, 24.28], [5.29, 3.98, 23.98], [7.0, 1.78, 23.52], [2.02, 0.99, 22.23], [5.09, 5.87, 21.75], [7.06, 3.39, 21.27], [2.15, 2.72, 19.96], [3.81, 0.32, 19.5], [5.99, 2.03, 19.04]], "relaxed_positions_A": [[1.78, 6.55, 6.76], [3.29, 4.77, 6.74], [5.07, 2.7, 7.24], [0.49, 1.67, 7.18], [6.81, 7.05, 7.18], [8.03, 4.5, 7.74], [2.8, 0.05, 7.74], [5.47, 5.14, 7.68], [2.59, 2.69, 7.67], [6.16, 1.41, 8.93], [1.56, 6.81, 9.16], [3.36, 4.68, 9.52], [6.07, 3.8, 9.6], [3.81, 1.87, 9.6], [6.18, 6.57, 9.92], [1.06, 2.21, 9.92], [3.67, 7.22, 10.22], [0.82, 4.8, 10.22], [4.5, 3.35, 11.38], [6.1, 1.47, 11.41], [1.73, 6.62, 11.88], [4.43, 5.73, 11.93], [2.17, 3.81, 11.93], [3.41, 1.27, 12.36], [6.73, 4.06, 12.36], [0.84, 1.87, 12.48], [6.52, 6.73, 12.48], [2.83, 5.34, 13.77], [4.38, 3.47, 13.86], [6.18, 1.36, 14.26], [1.53, 0.46, 14.31], [7.84, 5.82, 14.24], [1.64, 3.27, 14.59], [5.04, 6.14, 14.71], [6.54, 3.82, 14.88], [3.67, 1.44, 14.92], [7.28, 0.02, 16.16], [2.67, 5.34, 16.27], [4.76, 3.57, 16.73], [7.4, 2.4, 16.69], [4.99, 0.67, 16.74], [7.14, 5.26, 16.79], [2.21, 0.7, 17.0], [4.81, 5.98, 17.3], [2.39, 3.06, 16.92], [3.25, 4.37, 31.77], [5.53, 5.81, 31.02], [6.71, -0.04, 30.89], [2.92, 6.34, 29.62], [4.81, 4.08, 29.05], [7.33, 5.44, 28.69], [2.37, 4.56, 27.46], [4.68, 5.98, 26.89], [5.9, 0.1, 26.59], [3.51, 6.18, 24.38], [4.72, 0.31, 24.09], [7.57, 5.35, 23.28], [2.68, 4.4, 22.3], [4.51, 2.25, 21.83], [6.29, 0.22, 21.27], [2.6, 6.43, 20.25], [4.36, 4.38, 19.54], [6.95, 5.41, 19.42], [2.66, 0.75, 31.77], [4.94, 2.18, 31.02], [7.3, 3.59, 30.89], [2.33, 2.71, 29.62], [4.22, 0.45, 29.05], [6.74, 1.81, 28.69], [1.78, 0.93, 27.46], [4.09, 2.35, 26.89], [6.49, 3.72, 26.59], [2.92, 2.56, 24.38], [5.32, 3.93, 24.09], [7.01, 1.72, 23.54], [2.04, 0.98, 22.31], [5.1, 5.83, 21.83], [7.04, 3.33, 21.28], [2.16, 2.69, 20.05], [3.85, 0.28, 19.57], [5.99, 2.02, 19.01]], "largest_force_eV_per_A": 0.042}, "run_times": ["structure search with the learned potential PET-MAD and D3 (81 atoms): 206 s on 16 vCPUs (Intel Xeon).", "r²SCAN+rVV10 relaxation of a slab in our DFT code, 3 runs (36 to 81 atoms): 24 to 123 s each on 16 vCPUs (AMD EPYC).", "r²SCAN+rVV10 single point of a slab in our DFT code, 3 runs (36 to 81 atoms): 46 to 228 s each on 16 vCPUs (AMD EPYC)."]}